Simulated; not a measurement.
{"formula": "Zr4PtZn3", "space_group": "Pmm2", "property": "optical response and colour of a metal", "method": {"name": "r²SCAN", "program": "dft", "known_error": "In our tests on 21 metals, its reflectance near 633 nm missed the measured one by 4 percentage points in the median, but by 19 to 28 in copper, TiN and AuAl₂, and in an earlier test by 38 in VN."}, "notes": ["The spectrum is that of independent particles, without local fields or spin–orbit coupling. The free electrons' damping isn't calculated, but taken as 0.1 eV. The transitions between bands are smeared by 0.1 eV, and their lifetimes, which would smooth peaks and dips, are left out.", "A reflectance is a flat surface's at normal incidence, and the colour is that of its mirror reflection in daylight. They and ε are means over polarisations. The film is free-standing and has that mean ε, and the sunlight is AM1.5G. The sphere is far smaller than the wavelength, and a value for a range is a mean over photon energy.", "The lowest plasmon is taken as the first energy at which ε₁ rises through zero with an ε₂ under 2, or under 5 if that zero is sharp. The strongest peak of energy loss can lie far higher. Over 8 eV ε₁ often grazes zero, so the plasmon can be many eV wide, and another zero could have counted. Its energy hasn't been tested against measurement."], "values": {"unscreened_plasma_energy_of_free_electrons_eV": 3.06, "least_unscreened_plasma_energy_over_polarisations_eV": 1.8, "polarisation_of_plasmon_and_onset": "along a", "lowest_plasmon_eV": 14.96, "interband_onset_eV": null, "reflectance_percent": {"450 nm": 42, "550 nm": 48, "633 nm": 52, "650 nm": 52}, "permittivity_at_633_nm": {"ε1": -2.5, "ε2": 15}, "interband_ε2": {"0.5 eV": 89, "0.75 eV": 55, "1 eV": 37, "1.25 eV": 28, "1.5 eV": 21, "2 eV": 15, "3 eV": 11, "5 eV": 7.7}, "plasmonic_quality_−ε1/ε2_at_633_nm": 0.16, "colour_CIELAB": {"L*": 75, "a*": 1, "b*": 7, "C*": 7}, "sunlight_absorbed_by_an_opaque_piece_percent": 43, "daylight_through_a_10_nm_film_percent": 33, "width_of_hyperbolic_range_eV": 0.0, "absorption_of_a_small_sphere_in_water_um2_per_um3": {"400 to 700 nm": 18, "700 to 1350 nm": 6.1}, "mean_interband_ε2_from_800_to_2500_nm": 42}, "structure": {"cell": {"a": 3.425, "b": 4.195, "c": 10.538}, "sites": [["Zr", "1a", 0, 0, 0], ["Zr", "1b", 0, 0.5, 0.3104], ["Zr", "1c", 0.5, 0, 0.505], ["Zr", "1d", 0.5, 0.5, 0.8008], ["Pt", "1a", 0, 0, 0.7335], ["Zn", "1b", 0, 0.5, 0.5764], ["Zn", "1c", 0.5, 0, 0.2262], ["Zn", "1d", 0.5, 0.5, 0.0797]], "relaxed_in": "r²SCAN", "starting_structure": "a calculated one from the Alexandria database"}, "ground_state": {"method": "r²SCAN", "program": "dft", "energy_above_hull_meV_per_atom": 62, "magnetic_order": "none"}, "notes_on_the_results": {"notes": ["The free electrons' plasma energy is 3.06 eV (3.9 along a, 3.1 along b and 1.8 along c). The plasmon is given for light polarised along a, where the crystal conducts best. That polarisation's ε₁ first rises through zero at 3.69 eV, but with an ε₂ of 8.9 that is too damped to count as a plasmon. The lowest zero that is sharp, or has little loss, is the plasmon at 14.96 eV.", "Up to 8 eV, the mean ε₂ of the transitions between bands has a local peak of 8.8 at 7.1 eV. For light polarised along a, the ε₂ of the transitions between bands is already over 1 at 0.3 eV, the lowest energy that is looked at, so no onset is given. A clear window, in which it stays under 1 just above the plasmon, is looked for only where the plasmon lies under 5 eV.", "At 633 nm, by axis, ε is −7.3 + 20i along a, 2.9 + 12i along b and −3.1 + 14i along c. Depending on the polarisation, it reflects 62% along a, 41% along b and 53% along c, a contrast of 21 points.", "The absorption of a small sphere of it in water has no strong, clear peak between 0.5 and 5 eV, but rises to 64 μm² per μm³ by 5 eV. The sphere's plasmon needs ε₁ near −3.5 and a small ε₂.", "From 1.78 eV to 3.68 eV, ε₁ is negative for one polarisation and positive for another, and that is the widest of several such stretches. But to count as hyperbolic it has to be larger in size than ε₂ in both, and no such range is 0.05 eV wide. Within that stretch it comes nearest at 2.16 eV, where ε is −6.2 + 15i along a, 4.6 + 12i along b and −1.8 + 12i along c."]}, "run_times": {"this_property": ["r²SCAN single point with independent-particle optics (8 atoms, 378 k-points, 189-point k-mesh for the optics, 124 bands, k·p interpolation between the k-points): 2.0 min on 4 vCPUs (AMD EPYC)."]}}